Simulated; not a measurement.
{"formula": "Rb4La3YS8", "space_group": "R-3m", "property": "lattice thermal conductivity", "of": {"temperature_K": 600}, "method": {"name": "the phonons' Boltzmann equation with three-phonon, four-phonon and isotope scattering, and wave-like tunnelling between branches, on forces from r²SCAN+rVV10", "program": "The DFT code, phono3py 4.13 and FourPhonon 1.3, with our own scripts for the force constants", "known_error": "In our test of r²SCAN near 300 K on 7 crystals with such strongly damped phonons, it was typically a factor of 1.4 from the measured value, and mostly too low."}, "notes": ["La and Y are ordered here on sites with like surroundings, over which a real sample may mix them at random. The conductivity is the ordered model's. Scattering by disorder is left out, so the disordered alloy's may be several times lower, above all where it mixes unlike masses.", "The conductivity is a mean over directions, for the perfect lattice as it is at 0 K, whether or not that survives to this temperature.", "The force constants were fitted to the forces in 84 randomly displaced supercells, with Born charges found by perturbation theory with r²SCAN.", "The strongest bonds set the cubic forces' share, which says little of a loosely held atom.", "The carriers' medians are weighted by the heat that each mode carries, and that of the free path needn't be the product of the other two. These medians follow whichever modes still carry the heat, so more scattering can raise them.", "Branches are counted from the lowest at each wavevector.", "The phonons' mesh has 441 wavevectors, and a listed mode's share of the heat is that of all its equivalent wavevectors together. The modes nearest Γ also stand for the longer waves that the mesh misses, so their shares, and those of the lowest frequencies, depend on the mesh.", "Tunnelling between branches is in the conductivity, and is left out of the shares of the heat and of the medians.", "This cell is nearly made up of copies of a smaller one, whose branches it folds together, so tunnelling's share isn't settled. In our test, on structures that a learned potential relaxed and with its forces, practically pure MgO, Si and AlN in cells of 16 to 64 atoms got 11 to 25% less conductivity than in their own cells, and up to 22% of it counted as tunnelling, against under 1%.", "An element's sites are numbered in the order in which the structure lists them.", "Wavevectors q are in the reciprocal axes of the conventional cell.", "The remaining notes are on the crystal's structure and ground state.", "The gap in r²SCAN+rVV10 is typically 20 to 30% too narrow, by our tests."], "caution": "Some of these results are doubtful; see the notes after them.", "structure": {"cell": {"a": 8.466, "c": 22.824}, "sites": [["Rb", "3a", 0, 0, 0], ["Rb", "9e", 0.5, 0, 0], ["La", "9d", 0.5, 0, 0.5], ["Y", "3b", 0, 0, 0.5], ["S", "6c", 0, 0, 0.2342], ["S", "18h", 0.1611, 0.8389, 0.566]], "relaxed_in": "r²SCAN+rVV10", "starting_structure": "a calculated one from the Alexandria database"}, "values": {"conductivity_W_per_m_K": 1.4, "conductivity_by_axis_W_per_m_K": {"a": 1.5, "b": 1.5, "c": 1.2}, "isotopically_pure_conductivity_W_per_m_K": 1.4, "conductivity_in_100_nm_grains_W_per_m_K": 1.1, "conductivity_by_axis_within_one_100_nm_grain_W_per_m_K": {"a": 1.3, "b": 1.3, "c": 0.87}, "frequency_below_which_heat_is_carried_in_100_nm_grains_cm-1": {"50%": 48, "90%": 105}, "percent_of_heat_by_the_lowest_three_branches_in_100_nm_grains": 69, "lattice_thermal_diffusivity_mm2_per_s": 1.0, "isochoric_heat_capacity_MJ_per_m3_K": 1.38, "heat_carriers": {"median_free_path_nm": 16, "median_speed_km_per_s": 2.2, "median_lifetime_ps": 6.7, "percent_of_heat_capacity_that_carries_half_the_heat": 1.2}, "frequency_below_which_heat_is_carried_cm-1": {"50%": 41, "90%": 95}, "percent_of_heat_by_frequency_cm-1": {"0 to 20": 13, "20 to 40": 35, "40 to 60": 26, "60 to 80": 11, "80 to 100": 5, "100 to 120": 3, "120 to 140": 2, "over 140": 3}, "percent_of_heat_by_branch": {"1": 28, "2": 22, "3": 25, "4": 3, "5": 2, "6": 1, "7 to 48": 19}, "modes_that_carry_the_most_heat": [{"branch": 3, "at": "q = (1/7, 0, 0)", "equivalent_wavevectors": 6, "frequency_cm-1": 30, "speed_km_per_s": 4.6, "lifetime_ps": 12, "percent_of_heat": 5.1}, {"branch": 1, "at": "q = (0, 1/7, 1/3)", "equivalent_wavevectors": 6, "frequency_cm-1": 18, "speed_km_per_s": 2.2, "lifetime_ps": 62, "percent_of_heat": 4.7}, {"branch": 2, "at": "q = (0, 1/7, 1/3)", "equivalent_wavevectors": 6, "frequency_cm-1": 19, "speed_km_per_s": 2.3, "lifetime_ps": 52, "percent_of_heat": 4.2}, {"branch": 3, "at": "q = (1/7, 0, 1/3)", "equivalent_wavevectors": 6, "frequency_cm-1": 34, "speed_km_per_s": 4.0, "lifetime_ps": 14, "percent_of_heat": 3.6}, {"branch": 3, "at": "q = (0, 0, 1/3)", "equivalent_wavevectors": 2, "frequency_cm-1": 20, "speed_km_per_s": 4.1, "lifetime_ps": 38, "percent_of_heat": 3.2}, {"branch": 1, "at": "q = (1/7, 0, 2/3)", "equivalent_wavevectors": 6, "frequency_cm-1": 27, "speed_km_per_s": 2.3, "lifetime_ps": 45, "percent_of_heat": 3.0}, {"branch": 2, "at": "q = (1/7, 0, 0)", "equivalent_wavevectors": 6, "frequency_cm-1": 18, "speed_km_per_s": 2.8, "lifetime_ps": 15, "percent_of_heat": 2.3}, {"branch": 3, "at": "q = (1/7, 1/7, 1/3)", "equivalent_wavevectors": 12, "frequency_cm-1": 54, "speed_km_per_s": 3.9, "lifetime_ps": 4.5, "percent_of_heat": 1.8}], "heat_capacity_weighted_anharmonic_linewidth_percent_of_frequency": 4.5, "cubic_forces_at_classical_thermal_displacements_percent_of_harmonic": 27, "four_phonon_percent_of_heat_carrying_phonons_scattering": 13, "tunnelling_percent_of_conductivity": null}, "ground_state": {"method": "r²SCAN+rVV10", "program": "dft", "energy_above_hull_meV_per_atom": 8, "magnetic_order": "none"}, "notes_on_the_results": {"notes": ["The conductivity would be 14% higher without four-phonon scattering, and unchanged in the relaxation-time approximation.", "Our own correction for the longest sound waves, which phono3py's mesh samples poorly, gives 10% of the conductivity.", "The grains' walls are taken to scatter every phonon. The conductivity in grains includes 0.23 W/(m K) of tunnelling, which was calculated again with the walls' scattering added to the modes' widths. The values by axis within one grain include tunnelling.", "Tunnelling isn't calculated again for the mean values without four-phonon scattering and with one isotope of each element, but is held at 0.23 W/(m K).", "By the fitted force constants, the lowest optical mode at Γ is 61 cm⁻¹, moving the atoms mostly perpendicular to c, with 89% of its kinetic energy on Rb (61% on Rb1 and 28% on Rb2); and the lowest mode of the waves that double the cell, at q = (0, 0, 3/2), is 43 cm⁻¹, moving the atoms mostly perpendicular to c, with 62% of its kinetic energy on La, 25% on S (19% on S2) and 13% on Y. A mode can be low because its atoms are heavy, so these shares needn't show which atom is held most loosely.", "At 600 K its phonons are strongly damped. Heat then also shifts their frequencies, which is left out, and can change the value by a third or more.", "A separate calculation of its harmonic spectrum, by frozen waves, found no imaginary mode at its own wavevectors."]}, "run_times": {"this_property": ["Drawing of randomly displaced supercells: 1 s on 4 vCPUs (AMD EPYC).", "r²SCAN+rVV10 single point, 88 runs: from 10 s (48 atoms, 4 k-points) to 83 s (80 atoms, 2×2×2 k-mesh) on 16 vCPUs (Intel Xeon), summing to 48 min.", "r²SCAN DFPT permittivity and Born charges with their ground state (16 atoms, 50 k-points, further k-points of its own for the field's response): 35 s on 16 vCPUs (Intel Xeon).", "phono3py and FourPhonon, phonon Boltzmann transport with three-phonon scattering and randomly sampled four-phonon processes, after a fit of force constants to given forces (16 atoms, 441 three-phonon q-points): 2.5 min on 16 vCPUs (Intel Xeon).", "Together these used 14 vCPU-hours."]}}